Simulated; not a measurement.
{"material": "amorphous SiO₂/largely crystalline HfO₂ with an oxide layer of 75% Li and 25% Ba", "family": "dipole layers between amorphous silica and largely crystalline hafnia", "design": {"dopant": "Li", "codopant": "Ba", "share": 25}, "added_cations_1e14_per_cm2": {"Ba": 1.81, "Li": 5.44}, "method": "Learned potentials made this structure. NEP89 quenched the two films, and PET-MAD relaxed them, and then, with every mass set to 25 u, melted the middle of the stack at 5000 K, held it at 3200 K for 4.5 ps, cooled it to 1400 K in 9 ps and then to 100 K, and relaxed it. r²SCAN at 500 eV (PAW, Γ point, dipole correction) then relaxed it for up to 12 steps, towards 0.12 eV/Å. Atoms tagged 0 stayed where the potentials put them, and those tagged 2 moved as one body. The undoped stacks' and crystalline oxides' values were calculated beforehand in the DFT code, with the same PAW files. A threshold shift is the vacuum step of a blank, which is the same stack with a layer of HfO₂, less this stack's.", "check_against_measurements": "This method missed its check: for six elements, differences between mean shifts were 0.32 V off, where 0.25 was allowed and predicting no change gives 0.44. That supports a large change's direction, and not its size. The other quantities are unchecked. No measured shift was compared for Ba. No measured shift was compared for Li.", "limits": "There is no silicon channel, gate metal or fixed charge, and the layer was put at the interface by hand. The potentials have no explicit long-range electrostatics. PET-MAD's energies favour large dipoles more than r²SCAN's do, so it probably exaggerates differences between layers. The slab's free faces can set its gap. The melt's height is fixed by an assumed volume for each oxide, which the added thickness mostly repeats.", "note": "This is one small glass. Its step scatters from glass to glass by 0.6 to 1.2 V, depending on the layer, so only the mean of many is a prediction. A state's shares are as the DFT code divides it among the atoms, and another division would give other shares.", "zero_of_the_shifts": "The blank only adds HfO₂ to HfO₂, which should shift nothing, yet its vacuum step lies 0.26 ± 0.05 V from that of the stack with no layer, for an unknown cause. So the zero of these shifts is unsure by about that much, and those from the blank were mostly more negative than the measured ones.", "threshold_shift_of_all_cells_V": {"mean": -1.077, "standard_error": 0.077, "cells": 126, "mean_from_the_stack_with_no_layer": -0.805}, "r2SCAN": {"vacuum_step_hafnia_less_silica_eV": -0.777, "slab_gap_eV": 4.196, "highest_filled_state_shares": {"O": 0.95, "Si": 0.0, "Hf": 0.05, "Li": 0.0, "Ba": 0.0}, "lowest_empty_state_shares": {"O": 0.41, "Si": 0.0, "Hf": 0.59, "Li": 0.0, "Ba": 0.0}, "threshold_shift_V": -1.608, "largest_force_left_eV_per_angstrom": 0.48, "dopants": {"Ba": {"effective_coordination_number": 6.44, "oxygen_bond_angstrom": 2.747, "share_of_its_oxygens_on_Si": 0.64, "share_of_its_oxygens_on_Hf": 0.57}, "Li": {"effective_coordination_number": 2.56, "oxygen_bond_angstrom": 1.948, "share_of_its_oxygens_on_Si": 0.77, "share_of_its_oxygens_on_Hf": 0.38}}, "Si_O_Si_bridges": 41, "oxygens_on_one_Si": 14, "O_O_bonds": 0}, "structure_from_the_learned_potentials": {"cell_angstrom": [10.5, 10.5, 28.0], "elements": "O Si Si Si O O O Si O O O Si Si O Si O Si Si Si O Si O O Si O O O Si Si O O O O O Si O O Si O O Si O O O O Si O O Si O O O O Si O Si O O O Si Si O O Si O O O O O O O O Hf O O Hf O O O O Hf O O Hf Hf O Hf O O O Hf O Hf O O O O O Hf O Hf O O O Hf O O Hf O O Hf Hf O O Hf O O O O Hf Hf O O O O Hf O Hf O O Hf O O O Hf O O O Hf O Hf O O Hf O O Li Li Li Ba O Ba Li O Li Li O", "tags": "1110001111100100011011100101100111000101100000110010101100000111001000012121221112122112221111122121211122121111212222112211112222121122222211211111111111111", "positions_angstrom": [[9.477, 7.226, 11.686], [3.469, 4.54, 11.301], [6.33, 7.435, 9.094], [1.159, 3.825, 5.917], [6.919, 7.622, 5.933], [6.469, 1.469, 6.154], [10.058, 4.1, 9.822], [9.332, 2.72, 10.432], [10.092, 2.756, 14.341], [7.94, 10.205, 10.915], [3.897, 9.903, 11.288], [8.874, 3.632, 6.242], [10.361, 4.846, 8.418], [6.302, 9.027, 15.618], [3.841, 4.795, 5.721], [1.033, 4.197, 7.504], [7.846, 0.888, 6.832], [7.324, 0.808, 9.95], [4.653, 9.974, 9.849], [4.77, 3.497, 5.322], [5.968, 6.377, 11.826], [9.996, 1.405, 9.801], [8.289, 0.033, 16.73], [8.081, 8.376, 6.817], [1.217, 0.791, 8.154], [7.175, 6.284, 12.88], [1.856, 8.238, 7.335], [6.213, 10.336, 14.731], [0.475, 0.102, 9.423], [8.982, 2.022, 6.536], [10.392, 9.069, 8.786], [4.994, 5.089, 11.889], [5.476, 8.616, 9.728], [5.371, 10.035, 13.356], [2.26, 1.358, 7.051], [3.602, 4.779, 7.32], [3.718, 9.927, 8.544], [9.087, 3.669, 13.42], [2.317, 4.683, 5.128], [7.708, 2.389, 10.324], [8.775, 6.7, 13.018], [7.567, 8.204, 8.376], [1.594, 2.268, 5.902], [10.159, 4.002, 5.291], [4.715, 6.122, 5.399], [6.066, 3.047, 6.205], [5.064, 7.655, 12.222], [5.653, 0.765, 9.982], [0.318, 7.854, 7.81], [0.245, 6.421, 8.584], [1.083, 10.125, 10.768], [8.157, 9.908, 6.275], [5.659, 10.436, 18.086], [4.162, 3.597, 8.262], [9.477, 3.036, 11.987], [4.312, 9.018, 12.634], [7.372, 3.883, 5.681], [3.384, 2.216, 7.863], [7.768, 0.681, 8.417], [3.17, 9.232, 7.168], [5.41, 7.195, 6.409], [3.951, 4.036, 9.781], [6.657, 6.48, 10.342], [3.973, 1.363, 16.182], [5.585, 6.609, 7.924], [2.811, 0.039, 6.275], [2.382, 5.716, 11.368], [9.612, 7.793, 6.689], [8.996, 4.578, 7.565], [4.389, 8.449, 6.477], [5.712, 3.369, 7.777], [2.937, 8.699, 13.356], [4.276, 10.455, 22.443], [8.86, 7.81, 14.226], [5.748, 10.456, 21.058], [8.973, 8.471, 16.113], [2.983, 8.713, 22.815], [8.268, 6.955, 20.864], [7.692, 3.193, 14.084], [1.748, 9.416, 18.846], [2.966, 3.418, 18.761], [8.272, 3.456, 20.865], [4.22, 8.524, 18.961], [4.276, 3.456, 22.446], [6.86, 5.209, 21.349], [9.727, 4.959, 18.643], [8.657, 3.202, 18.833], [5.743, 6.957, 21.056], [0.177, 1.706, 22.866], [0.176, 8.707, 22.868], [1.271, 2.94, 15.505], [4.349, 4.86, 18.642], [3.559, 10.428, 18.787], [9.793, 6.872, 17.031], [4.702, 6.886, 17.05], [3.023, 10.457, 20.857], [5.424, 8.705, 22.871], [7.026, 8.573, 19.246], [9.528, 3.456, 22.446], [2.087, 6.982, 17.237], [1.61, 5.21, 21.344], [2.179, 1.559, 19.227], [1.869, 5.247, 19.213], [3.219, 0.014, 16.724], [1.613, 1.708, 21.342], [0.492, 6.959, 21.053], [0.1, 1.466, 16.337], [6.863, 1.706, 21.351], [7.062, 1.884, 19.291], [8.074, 3.04, 16.904], [0.271, 10.407, 17.901], [3.431, 6.66, 18.65], [5.748, 3.457, 21.059], [7.244, 5.19, 19.138], [1.612, 8.708, 21.341], [0.497, 10.458, 21.052], [0.174, 5.208, 22.868], [5.421, 5.207, 22.872], [9.551, 1.38, 18.813], [7.719, 0.044, 18.729], [9.526, 6.957, 22.445], [8.274, 10.45, 20.865], [4.199, 2.323, 17.485], [3.074, 2.173, 15.097], [1.516, 3.505, 17.406], [8.684, 1.733, 15.569], [3.021, 3.458, 20.861], [9.531, 10.454, 22.445], [8.234, 5.209, 22.819], [8.237, 1.708, 22.82], [5.79, 8.441, 17.52], [2.981, 5.212, 22.815], [5.41, 1.111, 15.4], [3.236, 3.249, 12.19], [6.861, 8.707, 21.349], [3.016, 6.966, 20.859], [0.495, 3.459, 21.053], [2.984, 1.709, 22.814], [4.273, 6.958, 22.444], [5.424, 1.706, 22.871], [8.508, 6.724, 18.741], [7.652, 0.413, 14.222], [8.234, 8.706, 22.822], [0.766, 5.526, 17.285], [9.425, 5.244, 13.439], [0.265, 9.31, 16.182], [2.055, 8.617, 16.151], [2.565, 6.926, 12.768], [8.265, 9.958, 12.682], [5.988, 4.708, 16.724], [9.362, 9.078, 18.476], [5.426, 2.348, 12.594], [1.983, 9.924, 12.202], [0.977, 4.88, 15.412], [9.117, 8.631, 10.421], [0.478, 6.057, 11.092], [7.426, 7.253, 17.116]]}, "structure_after_r2SCAN": {"cell_angstrom": [10.5, 10.5, 28.0], "elements": "O Si Si Si O O O Si O O O Si Si O Si O Si Si Si O Si O O Si O O O Si Si O O O O O Si O O Si O O Si O O O O Si O O Si O O O O Si O Si O O O Si Si O O Si O O O O O O O O Hf O O Hf O O O O Hf O O Hf Hf O Hf O O O Hf O Hf O O O O O Hf O Hf O O O Hf O O Hf O O Hf Hf O O Hf O O O O Hf Hf O O O O Hf O Hf O O Hf O O O Hf O O O Hf O Hf O O Hf O O Li Li Li Ba O Ba Li O Li Li O", "tags": "1110001111100100011011100101100111000101100000110010101100000111001000012121221112122112221111122121211122121111212222112211112222121122222211211111111111111", "positions_angstrom": [[9.8, 7.321, 11.392], [3.739, 4.602, 11.396], [6.368, 7.385, 9.086], [1.159, 3.825, 5.917], [6.919, 7.622, 5.933], [6.469, 1.469, 6.154], [10.05, 4.02, 9.76], [9.365, 2.633, 10.347], [10.889, 2.933, 13.984], [8.02, 10.085, 10.805], [4.0, 9.704, 11.354], [8.874, 3.632, 6.242], [10.361, 4.846, 8.418], [7.042, 8.922, 15.175], [3.841, 4.795, 5.721], [1.033, 4.197, 7.504], [7.846, 0.888, 6.832], [7.343, 0.723, 9.948], [4.663, 9.881, 9.868], [4.77, 3.497, 5.322], [6.372, 6.319, 11.81], [9.964, 1.296, 9.724], [9.306, -0.134, 16.24], [8.081, 8.376, 6.817], [1.217, 0.791, 8.154], [7.678, 6.253, 12.76], [1.856, 8.238, 7.335], [7.034, 10.243, 14.308], [0.511, 0.059, 9.426], [8.982, 2.022, 6.536], [10.392, 9.069, 8.786], [5.376, 5.027, 11.858], [5.446, 8.507, 9.702], [5.844, 10.027, 13.138], [2.26, 1.358, 7.051], [3.602, 4.779, 7.32], [3.718, 9.927, 8.544], [9.666, 3.692, 13.223], [2.317, 4.683, 5.128], [7.73, 2.31, 10.348], [9.294, 6.726, 12.785], [7.567, 8.204, 8.376], [1.594, 2.268, 5.902], [10.159, 4.002, 5.291], [4.715, 6.122, 5.399], [6.066, 3.047, 6.205], [5.529, 7.606, 12.221], [5.676, 0.661, 10.01], [0.318, 7.854, 7.81], [0.245, 6.421, 8.584], [1.139, 10.148, 10.799], [8.157, 9.908, 6.275], [6.79, 10.315, 17.705], [4.162, 3.597, 8.262], [9.683, 2.805, 11.874], [4.724, 8.918, 12.667], [7.372, 3.883, 5.681], [3.384, 2.216, 7.863], [7.768, 0.681, 8.417], [3.17, 9.232, 7.168], [5.41, 7.195, 6.409], [4.007, 3.974, 9.837], [6.909, 6.452, 10.262], [4.954, 1.29, 15.843], [5.585, 6.609, 7.924], [2.811, 0.039, 6.275], [2.782, 5.884, 11.478], [9.612, 7.793, 6.689], [8.996, 4.578, 7.565], [4.389, 8.449, 6.477], [5.712, 3.369, 7.777], [3.479, 8.486, 13.562], [5.489, 10.337, 22.024], [9.714, 7.716, 13.998], [6.962, 10.338, 20.639], [10.257, 8.46, 15.812], [4.197, 8.595, 22.396], [9.482, 6.837, 20.445], [8.384, 3.221, 14.07], [2.961, 9.21, 18.544], [4.007, 3.318, 18.3], [9.485, 3.338, 20.446], [5.469, 8.36, 18.578], [5.49, 3.338, 22.027], [8.074, 5.091, 20.93], [10.902, 4.815, 18.112], [9.906, 3.068, 18.43], [6.957, 6.839, 20.637], [1.39, 1.587, 22.447], [1.39, 8.589, 22.449], [2.299, 3.016, 14.779], [5.45, 4.69, 18.299], [4.81, 10.228, 18.442], [11.076, 6.884, 16.751], [5.988, 6.691, 16.734], [4.236, 10.339, 20.438], [6.637, 8.587, 22.452], [8.31, 8.489, 18.826], [10.742, 3.338, 22.027], [3.363, 6.839, 16.732], [2.823, 5.092, 20.925], [3.249, 1.426, 18.765], [2.981, 5.138, 18.755], [4.182, -0.022, 16.453], [2.827, 1.59, 20.924], [1.706, 6.841, 20.634], [1.189, 1.466, 15.724], [8.077, 1.588, 20.932], [8.307, 1.742, 18.892], [9.196, 2.842, 16.593], [1.687, 10.426, 17.478], [4.622, 6.529, 18.224], [6.962, 3.339, 20.64], [8.434, 5.072, 18.732], [2.826, 8.59, 20.922], [1.711, 10.34, 20.633], [1.388, 5.089, 22.449], [6.635, 5.089, 22.453], [10.83, 1.299, 18.344], [8.993, -0.07, 18.306], [10.739, 6.839, 22.026], [9.488, 10.332, 20.446], [5.28, 2.299, 17.058], [4.083, 2.005, 14.676], [2.723, 3.463, 16.726], [9.686, 1.616, 15.188], [4.234, 3.34, 20.442], [10.744, 10.336, 22.026], [9.448, 5.091, 22.4], [9.45, 1.59, 22.401], [7.002, 8.315, 17.087], [4.194, 5.094, 22.396], [6.394, 1.039, 15.096], [3.425, 3.437, 12.475], [8.075, 8.588, 20.93], [4.23, 6.848, 20.44], [1.709, 3.341, 20.634], [4.198, 1.591, 22.395], [5.486, 6.84, 22.025], [6.638, 1.588, 22.452], [9.687, 6.579, 18.328], [8.457, 0.33, 13.766], [9.448, 8.588, 22.403], [1.975, 5.472, 16.789], [10.006, 5.249, 13.019], [1.522, 9.322, 15.746], [3.249, 8.658, 15.419], [2.816, 6.464, 13.438], [9.247, 10.205, 12.172], [7.124, 4.451, 16.387], [10.67, 9.176, 17.977], [5.776, 2.359, 12.627], [2.212, 9.546, 12.078], [2.132, 5.012, 14.815], [8.919, 8.474, 10.174], [1.0, 6.455, 10.982], [8.68, 7.227, 16.704]]}, "run_times": ["melt and quench of 2 cells with the learned potential PET-MAD, 64 runs (157 atoms): 1,957 to 4,808 s each on 4 vCPUs (AMD EPYC, Intel Xeon).", "r²SCAN relaxation, 126 runs (157 atoms): 85 to 944 s each on 16 vCPUs (AMD EPYC, Intel Xeon).", "HSE06 single point, 4 runs (157 atoms): 383 to 562 s each on 16 vCPUs (AMD EPYC)."]}